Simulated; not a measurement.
{"formula": "La4FeSb2Se10", "space_group": "Pbcm", "property": "relaxed structure and ground state", "method": {"name": "RPBE", "program": "dft", "in_general": "The crystal is relaxed with density functional theory in a plane-wave PAW code, using RPBE, a GGA functional, with spin. DFT starts from a learned potential's guess (PET-MAD or PET-OMat) where that lies near the starting structure, and from the starting structure too where the guess goes far. A few collinear magnetic orders are tried wherever a moment survives, and the relaxation keeps the starting symmetry unless such an order lowers it. All this is at 0 K, for perfectly ordered crystals, without zero-point energy, spin–orbit coupling, a Hubbard U or long-range dispersion forces."}, "caution": "Some of these results are doubtful; see the notes after them.", "structure": {"cell": {"a": 15.949, "b": 8.107, "c": 14.001}, "sites": [["La", "4c", 0.1243, 0.25, 0], ["La", "4c", 0.6253, 0.25, 0], ["La", "4d", 0.1908, 0.623, 0.25], ["La", "4d", 0.4363, 0.3706, 0.25], ["Fe", "4c", 0.3774, 0.25, 0], ["Sb", "4d", 0.0334, 0.9497, 0.25], ["Sb", "4d", 0.2832, 0.0459, 0.25], ["Se", "4d", 0.1249, 0.2371, 0.25], ["Se", "4d", 0.3742, 0.7588, 0.25], ["Se", "8e", 0.0466, 0.5768, 0.1022], ["Se", "8e", 0.2067, 0.5897, 0.602], ["Se", "8e", 0.2914, 0.0785, 0.6029], ["Se", "8e", 0.4644, 0.0865, 0.1055]], "relaxed_in": "RPBE", "starting_structure": "a measured one from the Crystallography Open Database", "before_relaxation": {"space_group": "Pbcm", "cell": {"a": 15.596, "b": 7.869, "c": 13.96}, "sites": [["La", "4c", 0.1208, 0.25, 0], ["La", "4c", 0.6236, 0.25, 0], ["La", "4d", 0.188, 0.6262, 0.25], ["La", "4d", 0.4354, 0.371, 0.25], ["Fe", "4c", 0.3764, 0.25, 0], ["Sb", "4d", 0.034, 0.9507, 0.25], ["Sb", "4d", 0.2842, 0.0493, 0.25], ["Se", "4d", 0.1292, 0.2439, 0.25], ["Se", "4d", 0.3706, 0.7579, 0.25], ["Se", "8e", 0.0444, 0.5813, 0.1029], ["Se", "8e", 0.207, 0.5836, 0.6026], ["Se", "8e", 0.2885, 0.0756, 0.6027], ["Se", "8e", 0.4652, 0.0824, 0.1061]]}}, "values": {"volume_Å3_per_atom": 26.62, "density_g_per_cm3": 6.03, "formation_energy_eV_per_atom": -1.199, "band_gap_eV": 0.14, "least_direct_gap_eV": 0.14, "magnetic_order": "antiferromagnetic", "net_spin_moment_μB_per_formula_unit": 0.0, "largest_atomic_spin_moment_μB": 3.13}, "measured": ["Measured at an unlisted temperature: a = 15.596 Å, b = 7.869 Å and c = 13.960 Å (Zhao et al., Inorganic Chemistry, 2009; COD 4303799). The relaxed volume is 5.7% larger. In the measured cell, the relaxed fractional coordinates put every atom within 0.09 Å of its measured place."], "notes_on_the_results": {"notes": ["Relaxed La₄FeSb₂Se₁₀: space group Pbcm, 68 atoms in the primitive cell, 26.62 Å³ per atom, 6.03 g/cm³", "Neighbours: La1 and La2 have 10 Se at 3.24 to 3.50 Å. La3 has 8 Se at 3.08 to 3.30 Å and 3 Sb (1 at 3.65, 1 at 3.73 and 1 at 3.84 Å). La4 has 8 Se at 3.10 to 3.30 Å and 1 Sb at 3.59 Å. Fe has 4 Se (2 at 2.42 and 2 at 2.43 Å) [FeSe₄ tetrahedron]. Sb1 has 6 Se (4 at 2.64 to 3.06 and 2 at 3.47 Å) and 1 La at 3.65 Å [2 more Se at 3.67 Å]. Sb2 has 4 Se (2 at 2.64, 1 at 2.74 and 1 at 2.96 Å) and 1 La at 3.59 Å [SbSe₄, all to one side, with angles of 80, 84, 103 and 154°; 2 more Se at 3.54 Å]. Se1 has 3 Sb (1 at 2.75, 1 at 2.96 and 1 at 3.06 Å) and 3 La (1 at 3.30 and 2 at 3.50 Å). Se2 has 1 Sb at 2.74 Å and 5 La at 3.13 to 3.50 Å. Se3 has 1 Sb at 2.64 Å and 3 La (1 at 3.12, 1 at 3.26 and 1 at 3.38 Å). Se4 has 2 Sb at 2.64 and 3.47 Å and 3 La (1 at 3.13, 1 at 3.30 and 1 at 3.37 Å). Se5 and Se6 have 1 Fe at 2.42 to 2.43 Å and 4 La at 3.08 to 3.42 Å. The shortest La–Fe distance is 3.75 Å.", "Formation energy: −1.199 eV per atom, from double hcp La (space group P6_3/mmc), ferromagnetic bcc Fe (space group Im-3m), rhombohedral Sb (space group R-3m) and trigonal Se (space group P3_121).", "Magnetism: antiferromagnetic, with no net moment. Spins are opposed in all of the Fe–Fe pairs at 5.63 Å and in none at 7.00 Å. The spins form alternating (010) layers, 4.1 Å apart. The moments within atomic spheres, whose radii are about 0.4 of each atom's shortest bond and so grow with it, are Fe ±3.13, Se5 ±0.06, Se6 ±0.06 μB.", "This is the lowest state found from 16 collinear starts. On the structure relaxed from parallel spins, rougher runs with fewer k-points give the states these energies in meV per Fe, by the share of Fe–Fe pairs that are opposed: all at 5.63 Å, none at 7.00 Å and none at 12.70 Å, −1.6; this order (all at 5.63 Å, none at 7.00 Å and all at 12.70 Å), −1.5; half at 5.63 Å, none at 7.00 Å and half at 12.70 Å, −0.1; parallel, 0. With the full k-points, and relaxed only where that promised a gain, this state lies 1.3 meV per Fe below parallel spins. Relaxing this order promised next to no gain, so its structure is the one to which the parallel start relaxed. The order that is lowest in the list has no final run to set against this one, so the pattern of the opposed spins is in doubt. The list leaves out further states, from +0.2 up.", "Band gap (RPBE): 0.14 eV, direct, at the zone-boundary point k = (0, 0.5, 0). Here k is in the reciprocal axes of the conventional cell."], "on_the_method": {"caveats": ["Relaxing this order promised next to no gain, so its structure is the one to which the parallel start relaxed. The order that is lowest in the list has no final run to set against this one, so the pattern of the opposed spins is in doubt."]}}, "run_times": {"this_calculation": ["The learned potential PET-OMat, first guess at the structure, which DFT may not use (68 atoms): 9 s on 4 vCPUs (AMD EPYC).", "RPBE single point, 15 runs: from 31 s (68 atoms, 24 k-points, light settings) to 8.0 min (68 atoms, 24 k-points, spin-polarised) on 16 vCPUs, summing to 55 min.", "RPBE single point, 5 runs (136 atoms, spin-polarised, light settings): from 2.6 min to 4.0 min (both of those: 12 k-points) on 32 vCPUs, summing to 17 min.", "RPBE relaxation, 2 runs (68 atoms, spin-polarised): 93 s (24 k-points, 2 steps) and 3.7 min (12 k-points, 10 steps) on 16 vCPUs (AMD EPYC).", "RPBE single point with band energies, 2 runs (68 atoms, 24 k-points, spin-polarised): 3.6 min (bands at 4 k-points) and 10 min (bands at 48 k-points) on 16 vCPUs (Intel Xeon).", "Together these used 29 vCPU-hours."]}}